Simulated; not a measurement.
{"formula": "Ba2Pt6SiB", "space_group": "R-3m", "property": "relaxed structure and formation energy", "method": {"name": "r²SCAN", "program": "our DFT code", "known_error": "On alloys and other crystals with few anions or none in our tests, it missed measured formation enthalpies by 0.05 eV per atom and volumes by 1.5% on average. Its competing phases and elements may have used any of our builds. Put on one zero, their energies agreed within 0.13 meV per atom in nine of ten, but about one magnetic run in fifty ended in another state."}, "notes": ["DFT took every step of the relaxation. No distortion of lower symmetry was looked for, except any that an order of spins or orbitals brings, so the crystal may be unstable against one.", "The values with spin–orbit coupling rest on a further run, with no atom moved. All the others leave it out. In our tests on six compounds, our DFT code and VASP differed by 0.01 eV per atom on average in the coupling's effect on the formation energy.", "The hull is built from a list of measured and predicted phases of these elements, in the same method. Most of those were relaxed by a learned potential and then loosely by DFT, which in a few left the potential's cell as it was.", "In our tests the cohesive energies of 22 transition metals missed by 0.4 eV per atom on average, and a compound carries its elements' errors in proportion.", "The states at the Fermi level are averaged over about 0.1 eV.", "Our list of phases has no other structure of this formula, so none was compared."], "structure": {"cell": {"a": 6.147, "c": 17.504}, "sites": [["Ba", "6c", 0, 0, 0.2866], ["Pt", "18h", 0.1482, 0.8518, 0.1105], ["Si", "3a", 0, 0, 0], ["B", "3b", 0, 0, 0.5]], "relaxed_in": "r²SCAN", "before_relaxation": {"source": "a calculated one from the Alexandria database", "space_group": "R-3m", "cell": {"a": 6.119, "c": 18.05}, "sites": [["Ba", "6c", 0, 0, 0.2858], ["Pt", "18h", 0.1506, 0.8494, 0.1089], ["Si", "3a", 0, 0, 0], ["B", "3b", 0, 0, 0.5]]}}, "values": {"formation_energy_eV_per_atom": -0.766, "energy_above_hull_meV_per_atom": 46, "cohesive_energy_eV_per_atom": 5.67, "band_gap_eV": 0.0, "states_at_fermi_level_per_eV_per_atom": 0.33, "unenhanced_sommerfeld_coefficient_mJ_per_K2_per_mol_of_atoms": 0.77, "density_g_per_cm3": 12.91, "volume_Å3_per_atom": 19.1, "magnetic_order": "none", "formation_energy_with_spin_orbit_eV_per_atom": -0.725, "band_gap_with_spin_orbit_eV": 0.0, "states_at_fermi_level_with_spin_orbit_per_eV_per_atom": 0.34, "dimensions_of_bonding": 3, "is_polar": false, "nearest_neighbours_Å": {"Pt–B": 2.2, "Pt–Si": 2.5, "Ba–Pt": 3.28}, "neighbours": {"Ba": "12 Pt (6 at 3.28, 3 at 3.39 and 3 at 3.46 Å), 3 Si at 3.64 Å, 1 B at 3.74 Å and 3 Ba at 3.91 Å [3 more B at 4.12 Å]", "Pt": "1 B at 2.20 Å, 1 Si at 2.50 Å, 4 Pt (2 at 2.73 and 2 at 2.79 Å) and 4 Ba (2 at 3.28, 1 at 3.39 and 1 at 3.46 Å) [2 more Pt at 3.41 Å]", "Si": "6 Pt at 2.50 Å and 6 Ba at 3.64 Å [icosahedron]", "B": "6 Pt at 2.20 Å [BPt₆ octahedron, angles 78 to 102°]"}, "lowest_mixture_of_other_formulas": [{"formula": "Ba2Pt4Si", "space_group": "I-4m2", "share_of_atoms": 0.477, "formation_energy_eV_per_atom": -0.989, "structure_is_from": "our own calculations"}, {"formula": "BaPt4B", "space_group": "Pnma", "share_of_atoms": 0.273, "formation_energy_eV_per_atom": -0.655, "structure_is_by_analogy": true}, {"formula": "Ba2Pt9B6", "space_group": "R-3c", "share_of_atoms": 0.154, "formation_energy_eV_per_atom": -0.575, "structure_is_by_analogy": true}, {"formula": "Pt2Si", "space_group": "I4/mmm", "share_of_atoms": 0.096, "formation_energy_eV_per_atom": -0.769, "structure_is_from": "the Materials Project"}], "energy_above_that_mixture_meV_per_atom": 46}, "notes_on_the_results": {"notes": ["The formation energy is relative to bcc Ba, fcc Pt, diamond Si and α-rhombohedral B.", "No lower state came from starting with parallel spins."]}, "run_times": {"relaxation_and_ground_state": ["The learned potential PET-MAD, first guess at the structure, which DFT may not use (10 atoms): 17 s on 4 vCPUs (AMD EPYC).", "Our DFT code, r²SCAN single point, 12 runs (10 atoms): from 9 s (196 k-points, light settings) to 28 s (6×6×6 k-mesh, spin-polarised, light settings) on 4 vCPUs (AMD EPYC), summing to 3.5 min.", "Our DFT code, r²SCAN single point, 4 runs (spin-polarised, light settings): from 8 s to 17 s (both of those: 10 atoms, 6×6×6 k-mesh) on 16 vCPUs (AMD EPYC), summing to 45 s.", "Our DFT code, r²SCAN relaxation, 4 runs (10 atoms): from 8 s (6×6×6 k-mesh, 3 steps) to 17 s (448 k-points, 6 steps) on 16 vCPUs (AMD EPYC), summing to 54 s.", "Our DFT code, r²SCAN relaxation (10 atoms, 108 k-points, 5 steps): 17 s on 4 vCPUs (AMD EPYC).", "Our DFT code, r²SCAN single point with band energies (10 atoms, 245 k-points, bands at 162 k-points): 13 s on 16 vCPUs (AMD EPYC).", "Our DFT code, r²SCAN single point with density of states (10 atoms, 100 k-points, 800-point k-mesh for the density of states): 25 s on 4 vCPUs (AMD EPYC).", "Our DFT code, r²SCAN+SOC single point with density of states (10 atoms, 100 k-points, 800-point k-mesh for the density of states): 22 s on 16 vCPUs (AMD EPYC).", "Together these used 54 vCPU-minutes."]}}